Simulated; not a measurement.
{"formula": "Rb3Na2IrO6", "space_group": "C2/m", "property": "Bader charges", "method": {"name": "r²SCAN, with Bader's analysis of the density", "program": "our DFT code", "known_error": "In our tests on over 100 crystals, our DFT code's and VASP's mean charges of an element differed by 0.01 e in the median, and by about 0.3 e at most, in perchlorates, where our DFT code's match a calculation with all the electrons."}, "notes": ["A Bader charge is not an oxidation state: in a salt it's usually smaller, and in an alloy it also counts how the atoms share the space.", "Our own script averages the atoms' charges, and gives any maximum of the density on a bond between two like atoms of a non-metal or metalloid to those atoms.", "Electrons between the atoms, as in an electride, count as an atom's unless the density has a maximum there.", "The values leave out spin–orbit coupling.", "The remaining notes are on the crystal's structure and ground state.", "Without a U, r²SCAN can turn an insulating oxide or halide with moments into a metal.", "The magnetic orders were compared without spin–orbit coupling, which is strong on Ir, and can change which is lowest.", "r²SCAN can give a metal moments that are too large, or that the real one lacks, and can choose the wrong order."], "structure": {"cell": {"a": 5.943, "b": 10.286, "c": 6.422, "beta": 107.55}, "sites": [["Rb", "2a", 0, 0, 0], ["Rb", "4g", 0, 0.3234, 0], ["Na", "4h", 0, 0.1649, 0.5], ["Ir", "2d", 0, 0.5, 0.5], ["O", "4i", 0.2959, 0, 0.6847], ["O", "8j", 0.1941, 0.3671, 0.6744]], "relaxed_in": "r²SCAN", "starting_structure": "a calculated one from the Alexandria database"}, "values": {"mean_charges_e": {"Rb": 0.83, "Na": 0.88, "Ir": 2.39, "O": -1.1}, "mean_basin_volumes_Å3": {"Rb": 22.3, "Na": 8.7, "Ir": 10.5, "O": 15.4}}, "ground_state": {"method": "r²SCAN", "program": "our DFT code", "energy_above_hull_meV_per_atom": 38, "magnetic_order": "ferromagnetic"}, "run_times": {"this_property": ["Our DFT code, r²SCAN single point with Bader charges (12 atoms, 576 k-points, spin-polarised): 74 s on 16 vCPUs (Intel Xeon)."]}}